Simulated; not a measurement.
{"formula": "Sc4Ni2Cu3", "space_group": "P-3m1", "property": "electric field gradients and quadrupole couplings", "method": {"name": "r²SCAN", "program": "our DFT code", "known_error": "In our tests on 74 crystals, 83 quadrupole couplings of various elements lay typically 10% from the measured ones, and within 25% four times in five, though small ones can be far off."}, "notes": ["The gradients are for atoms at rest. Vzz is the tensor's principal value of largest size. A coupling is the size of eQVzz/h, for the isotope's tabulated quadrupole moment Q (Stone, IAEA, INDC(NDS)-0833, 2021). A site's number counts its element's sites in the structure's order.", "The gradient at Ni is less sure than the known error says. In our repeats of gradients over 0.3 × 10²¹ V/m² that passed our other checks, our DFT code's and VASP's sizes differed by over a quarter at 17 of 48 sites of Ni and 12 of 44 of Ir, against 4% of all others."], "caution": "Some of these results are doubtful; see the notes after them.", "structure": {"cell": {"a": 4.364, "c": 8.62}, "sites": [["Sc", "2c", 0, 0, 0.3313], ["Sc", "2d", "1/3", "2/3", 0.1154], ["Ni", "2d", "1/3", "2/3", 0.8079], ["Cu", "1a", 0, 0, 0], ["Cu", "2d", "1/3", "2/3", 0.5079]], "relaxed_in": "r²SCAN", "starting_structure": "a calculated one from the Alexandria database"}, "values": {"sites": {"Sc1": {"Vzz_1e21_V_per_m2": 1.06, "asymmetry": 0.0, "isotope": "45Sc", "quadrupole_coupling_size_MHz": 5.66, "highest_NQR_line_MHz": 1.21}, "Sc2": {"Vzz_1e21_V_per_m2": 1.98, "asymmetry": 0.0, "isotope": "45Sc", "quadrupole_coupling_size_MHz": 10.5, "highest_NQR_line_MHz": 2.26}, "Ni": {"Vzz_1e21_V_per_m2": -1.52, "asymmetry": 0.0, "isotope": "61Ni", "quadrupole_coupling_size_MHz": 5.94, "highest_NQR_line_MHz": 2.97}, "Cu1": {"Vzz_1e21_V_per_m2": -0.79, "asymmetry": 0.0, "Vzz_axis": "along c (towards a neighbouring Sc)", "isotope": "63Cu", "quadrupole_coupling_size_MHz": 4.23, "highest_NQR_line_MHz": 2.11}, "Cu2": {"Vzz_1e21_V_per_m2": 1.29, "asymmetry": 0.0, "Vzz_axis": "along c (towards a neighbouring Ni)", "isotope": "63Cu", "quadrupole_coupling_size_MHz": 6.87, "highest_NQR_line_MHz": 3.43}}}, "ground_state": {"method": "r²SCAN", "program": "our DFT code", "energy_above_hull_meV_per_atom": 66, "magnetic_order": "none"}, "notes_on_the_results": {"notes": ["By Löwdin's projections, Cu1's d orbitals hold 9.67 electrons, and dxy + dx²−y² − (dxz + dyz)/2 − dz² is 0.00, with z along the axis of Vzz; Cu2's d orbitals hold 9.72 electrons, and dxy + dx²−y² − (dxz + dyz)/2 − dz² is −0.01, with z along the axis of Vzz. These counts move charge from anions to cations, so they compare only between sites with like neighbours, and to about 0.03 electron. A positive imbalance makes Vzz more positive, but uneven p orbitals, which aren't counted, often outweigh it.", "At Sc1, Sc2 and Ni, a coarser mesh of k-points may change the gradient by up to a quarter, or by 0.04 × 10²¹ V/m² where it is small."]}, "run_times": {"this_property": ["Our DFT code, r²SCAN single point with electric field gradients, 2 runs (9 atoms): 16 s (1,800 k-points) and 20 s (3,087 k-points) on 16 vCPUs (AMD EPYC).", "Our DFT code, r²SCAN single point (9 atoms, 726 k-points): 38 s on 4 vCPUs (AMD EPYC).", "Together these used 12 vCPU-minutes."]}}